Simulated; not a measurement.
{"formula": "ScF3", "space_group": "P6/mmm", "property": "Seebeck coefficient against doping and temperature", "of": {"carriers": "electrons"}, "method": {"name": "Boltzmann equation at a constant relaxation time, on r²SCAN's bands with spin–orbit coupling", "program": "The DFT code and BoltzTraP2 26.3.1", "known_error": "In our only tests with gaps over 1 eV in r²SCAN, on three oxides and TiCoSb, whose gaps reach 2.2 eV, it fell short of all 14 measured coefficients, typically by a third."}, "notes": ["BoltzTraP2 interpolated the bands from 69 k-points that symmetry leaves distinct, and misses further points near the edges by about 3 meV.", "Each mass is that of one parabolic band with as many electrons and the same conductivity or Seebeck coefficient.", "The values without an axis are for grains of all orientations side by side.", "While one sign of carrier conducts, the coefficient depends on how the relaxation time changes with energy, and not on its length. The second set of values has scattering in proportion to the density of states, which in doped crystals missed measurements by more, nearly always falling short, and sometimes had the wrong sign.", "Doping only moves the Fermi level in the static crystal's bands, which is crude at 10²¹ per cm³. Phonon drag and polarons are left out, and whether the crystal can be so doped or so heated isn't calculated.", "The remaining notes are on the crystal's structure and ground state.", "A real form can lie above another if it is made at high pressure or temperature. DFT can also misrank two forms, as r²SCAN puts rutile above anatase, and hcp Co above bcc.", "The gap of a halide in r²SCAN is typically 25 to 35% too narrow, by our tests."], "caution": "Some of these results are doubtful; see the notes after them.", "values": {"net_doping_per_cm3": [1e+18, 1e+19, 1e+20, 1e+21], "seebeck_coefficient_microvolt_per_K": {"300 K": [-704, -506, -311, -126], "600 K": [-777, -578, -380, -185], "900 K": [-814, -616, -418, -221]}, "seebeck_coefficient_with_scattering_by_density_of_states_microvolt_per_K": {"300 K": [-629, -432, -250, -110], "600 K": [-745, -546, -350, -167], "900 K": [-788, -589, -391, -197]}, "seebeck_coefficient_by_axis_microvolt_per_K": {"a": {"300 K": [-708, -510, -315, -131], "600 K": [-782, -584, -386, -191], "900 K": [-821, -623, -425, -228]}, "c": {"300 K": [-703, -504, -308, -122], "600 K": [-773, -575, -377, -182], "900 K": [-810, -612, -413, -216]}}, "conductivity_over_relaxation_time_1e18_per_ohm_m_s": {"300 K": [0.012, 0.12, 1.2, 12], "600 K": [0.012, 0.12, 1.2, 12], "900 K": [0.011, 0.11, 1.1, 11]}, "conductivity_over_relaxation_time_by_axis_1e18_per_ohm_m_s": {"a": {"300 K": [0.0066, 0.066, 0.66, 6.7], "600 K": [0.0067, 0.067, 0.67, 6.7], "900 K": [0.0065, 0.065, 0.65, 6.4]}, "c": {"300 K": [0.024, 0.24, 2.4, 23], "600 K": [0.023, 0.23, 2.3, 22], "900 K": [0.021, 0.21, 2.1, 21]}}, "fermi_level_above_the_conduction_band_bottom_eV": {"300 K": [-0.14, -0.08, -0.01, 0.07], "600 K": [-0.33, -0.22, -0.1, 0.05], "900 K": [-0.55, -0.37, -0.19, 0.0]}, "conductivity_mass_in_electron_masses": {"300 K": [2.3, 2.3, 2.3, 2.3], "600 K": [2.3, 2.3, 2.3, 2.4], "900 K": [2.5, 2.5, 2.5, 2.5]}, "seebeck_mass_in_electron_masses": {"300 K": [5.1, 5.1, 5.1, 4.8], "600 K": [4.5, 4.5, 4.5, 4.2], "900 K": [4.0, 4.0, 4.0, 3.8]}, "highest_power_factor_over_relaxation_time_1e10_W_per_m_K2_s": {"300 K": 20, "600 K": 41, "900 K": 54}, "doping_at_that_power_factor_per_cm3": {"300 K": 7e+20, "600 K": 1e+21, "900 K": 1e+21}, "seebeck_coefficient_at_that_power_factor_microvolt_per_K": {"300 K": -155, "600 K": -185, "900 K": -221}, "gap_of_these_bands_eV": 6.97}, "structure": {"cell": {"a": 7.832, "c": 4.031}, "sites": [["Sc", "3f", 0.5, 0, 0], ["F", "3g", 0.5, 0, 0.5], ["F", "6l", 0.2141, 0.4282, 0]], "relaxed_in": "r²SCAN", "starting_structure": "a measured one from the Crystallography Open Database"}, "ground_state": {"method": "r²SCAN", "program": "dft", "energy_above_hull_meV_per_atom": 9, "magnetic_order": "none"}, "notes_on_the_results": {"notes": ["The bands have a gap of 6.97 eV, against a gap of 6.99 eV without spin–orbit coupling.", "Within 0.3 eV of their bottom, the conduction bands have minima at Γ (one valley), at Γ (one valley, shared by 2 bands, 0.05 eV higher) and at K (2 valleys, 0.28 eV higher). Valleys with a barrier of under 15 meV between them count as one.", "The highest power factor is sought among the dopings of 10¹⁷ to 10²¹ per cm³ that give the coefficient the carriers' own sign, and leave the Fermi level within 0.5 eV of the gap. At 600 and 900 K it is still rising at one of those limits.", "The remaining notes are on the crystal's structure and ground state.", "The crystal lies 9 meV per atom above another structure of this formula, a measured one (COD 4127282) in space group Pm-3m."]}, "run_times": {"this_property": ["r²SCAN+SOC single point with band energies, 2 runs (12 atoms, 54 k-points): 9 s (bands at 25 k-points) and 14 s (bands at 84 k-points) on 16 vCPUs (AMD EPYC).", "BoltzTraP2, band interpolation and Boltzmann transport (12 atoms, 25 bands, 69 irreducible k-points): 6 s on 4 vCPUs (AMD EPYC).", "BoltzTraP2, band interpolation and search for valleys (12 atoms, 25 bands, 69 irreducible k-points): 2 s on 4 vCPUs (AMD EPYC).", "Together these used 6.7 vCPU-minutes."]}}